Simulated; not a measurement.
{"formula": "HgCdO2", "space_group": "C2/m", "property": "core-level binding energy in X-ray photoemission", "of": {"line": "O 1s"}, "method": {"name": "HSE06 without the valence electrons' spin–orbit coupling, with a core electron taken out of one atom in a supercell of 60 atoms, and the valence electrons relaxed (ΔSCF)", "program": "dft", "known_error": "In our tests without moments, this calculation in HSE06 missed 25 measured lines of B to Ti by 0.45 eV on average, mostly on the low side."}, "notes": ["The hole leaves the supercell charged. The DFT code adds 0.41 eV for its periodic images, with the electrons' permittivity of 4.6 to 6.3 that it gives in r²SCAN.", "Counted from the valence band's top, an energy tells as much of that top as of the atom's charge, and a spectrum that is counted from the Fermi level would lie higher.", "The energies are the calculation's own, with no measured line to set their scale. In the supercell, the DFT code's search for a lower state of the electrons was off. Satellites, vibrations and surfaces are left out.", "The remaining notes are on the crystal's structure and ground state.", "The gap of an oxide of Zn, Cd, In or tetravalent Sn in r²SCAN is often half the real one."], "structure": {"cell": {"a": 6.036, "b": 3.473, "c": 6.241, "beta": 99.71}, "sites": [["Hg", "2a", 0, 0, 0], ["Cd", "2d", 0, 0.5, 0.5], ["O", "4i", 0.1336, 0, 0.3123]], "relaxed_in": "r²SCAN", "starting_structure": "a calculated one from the Materials Project"}, "values": {"binding_energy_from_the_valence_band_top_eV": 526.99, "counted_from": "the valence band's top"}, "ground_state": {"method": "r²SCAN", "program": "dft", "energy_above_hull_meV_per_atom": 0, "magnetic_order": "none"}, "notes_on_the_results": {"notes": ["The same calculation in plain r²SCAN gives 528.42 eV. Part of that difference is the core's own, and alike in all of the element's crystals."]}, "run_times": {"this_property": ["HSE06 single point (4 atoms, 180 k-points): 11 s on 16 vCPUs (AMD EPYC).", "r²SCAN DFPT permittivity and Born charges with their ground state (4 atoms, 500 k-points, 500-point k-mesh for the density and further k-points of its own for the field's response): 35 s on 16 vCPUs (AMD EPYC).", "pydefect, image-charge correction: 2 s on 4 vCPUs (AMD EPYC).", "HSE06 ΔSCF core-level binding energy from a ground state and a spin-polarised core-hole run (60 atoms, 12 k-points): 41 min on 32 vCPUs (AMD EPYC).", "r²SCAN single point (4 atoms, 180 k-points): 5 s on 4 vCPUs (AMD EPYC).", "r²SCAN ΔSCF core-level binding energy from a ground state and a spin-polarised core-hole run (60 atoms, 12 k-points): 2.8 min on 16 vCPUs (AMD EPYC).", "Together these used 23 vCPU-hours."]}}